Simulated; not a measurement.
{"formula": "K3NbO(HF2)F5", "space_group": "C2/c", "property": "dielectric response", "method": {"name": "r²SCAN perturbation theory, at 0 K", "program": "dft", "known_error": "In our tests against measurements, in r²SCAN, electronic permittivities under 5, in transition metals' compounds, were typically 10% off (4 crystals), but no tested crystal was molecular or hydrogen-bonded."}, "notes": ["The indices and the reflectance, at normal incidence, hold well below the gap and above the vibrations, and the polarisability is by Clausius and Mossotti's relation. A single permittivity is a mean over directions, and the single index and the reflectance follow from the mean electronic permittivity. The principal indices are listed lowest first, and the birefringence is their spread.", "Tensors have x along a and y in the plane of a and b, and a Born tensor is that of the atom at its site's listed position, with a row for each direction of the field. An element's sites are numbered in the structure's order.", "The listed frequencies are harmonic, at Γ and transverse, with each degenerate set given once, and a negative one is imaginary. Stability away from Γ wasn't calculated.", "The remaining notes are on the crystal's structure and ground state.", "In a wide-gap oxide of Ti, V, Nb, Ta, Mo or W, the gap in r²SCAN is typically 0 to 15% below the measured edge of absorption, by our tests."], "caution": "Some of these results are doubtful; see the notes after them.", "structure": {"cell": {"a": 8.86, "b": 13.758, "c": 6.832, "beta": 92.94}, "sites": [["K", "4e", 0, 0.1459, 0.25], ["K", "8f", 0.2224, 0.3965, 0.2183], ["Nb", "4e", 0, 0.6707, 0.25], ["O", "4e", 0, 0.5438, 0.25], ["H", "4a", 0, 0, 0], ["F", "4e", 0, 0.822, 0.25], ["F", "8f", 0.0341, 0.3128, 0.4691], ["F", "8f", 0.1267, 0.0111, 0.4994], ["F", "8f", 0.2166, 0.3114, 0.8133]], "relaxed_in": "r²SCAN", "starting_structure": "a calculated one from the Materials Project"}, "values": {"static_permittivity": null, "electronic_permittivity": 2.07, "ionic_permittivity": null, "refractive_index": 1.44, "principal_refractive_indices": [1.416, 1.435, 1.463], "birefringence": 0.047, "reflectance_below_the_gap": 0.032, "electronic_polarisability_Å3_per_formula_unit": 13.0, "static_permittivity_tensor": null, "electronic_permittivity_tensor": [[2.05, 0, 0.01], [0, 2.14, 0], [0.01, 0, 2.01]], "born_charges_e": [{"site": "K1", "mean": 1.22, "tensor": [[1.27, 0, -0.05], [0, 1.22, 0], [0.01, 0, 1.19]]}, {"site": "K2", "mean": 1.2, "tensor": [[1.23, -0.01, 0.02], [-0.14, 1.2, 0.03], [0, 0.01, 1.16]]}, {"site": "Nb", "mean": 4.54, "tensor": [[4.39, 0, 0.14], [0, 4.75, 0], [0.09, 0, 4.47]]}, {"site": "O", "mean": -1.42, "tensor": [[-0.87, 0, 0], [0, -2.56, 0], [-0.01, 0, -0.82]]}, {"site": "H", "mean": 0.92, "tensor": [[1.97, -0.22, -0.01], [-0.21, 0.43, -0.02], [-0.01, 0.01, 0.35]]}, {"site": "F1", "mean": -1.19, "tensor": [[-0.87, 0, -0.04], [0, -1.97, 0], [-0.02, 0, -0.74]]}, {"site": "F2", "mean": -1.1, "tensor": [[-0.75, 0.03, 0.24], [0.04, -0.67, -0.18], [0.24, -0.17, -1.89]]}, {"site": "F3", "mean": -1.04, "tensor": [[-1.54, -0.08, -0.01], [-0.07, -0.81, -0.02], [-0.01, -0.01, -0.77]]}, {"site": "F4", "mean": -1.08, "tensor": [[-1.88, 0.18, -0.26], [0.28, -0.65, 0.05], [-0.26, 0.03, -0.72]]}], "infrared_active_frequencies_cm-1": [-46, 65, 70, 77, 90, 90, 100, 102, 109, 112, 126, 134, 141, 141, 149, 167, 174, 176, 197, 200, 219, 231, 245, 252, 281, 282, 303, 419, 507, 507, 526, 576, 907, 1147, 1179, 1362, 1368, 1419, 1562], "permittivity_that_each_adds": null, "other_optical_frequencies_cm-1": [-35, 48, 56, 67, 69, 75, 85, 90, 102, 106, 109, 122, 123, 132, 137, 144, 156, 179, 179, 201, 204, 218, 253, 253, 268, 275, 295, 301, 421, 490, 512, 552, 586, 658, 661, 918], "highest_polar_longitudinal_frequency_cm-1": 1709}, "ground_state": {"method": "r²SCAN", "program": "dft", "energy_above_hull_meV_per_atom": 16, "magnetic_order": "none"}, "notes_on_the_results": {"notes": ["The static permittivity is too unsure to count as a result. A vibration at Γ is imaginary, at 46i cm⁻¹, so in r²SCAN the crystal would distort, unless zero-point motion or heat holds it. The ions' response holds only at a minimum. Moving the atoms along the vibration at 46i cm⁻¹ would lower the space group to Cc. From the electrons and the real vibrations alone, the static permittivity would be 5.56 along b, and from 5.88 to 7.41 in the plane of a and c, with a mean of 6.29. That leaves out a polar vibration that came out imaginary or at zero, so a real crystal's value may be far higher for a field along that vibration's dipole.", "The lowest optical vibration's kinetic energy is 61% F and 37% K, and the highest one's 97% H.", "By site, the lowest vibration's kinetic energy is 34% K1, 33% F1, 15% F2 and 12% F3.", "A proton lies in a short hydrogen bond, which harmonic vibrations describe poorly.", "The structure's symmetry forbids piezoelectricity."]}, "run_times": {"this_property": ["r²SCAN DFPT Γ-point phonons, permittivity and Born charges with their ground state (26 atoms, 24 k-points, further k-points of its own for the field's response): 58 s on 16 vCPUs (AMD EPYC)."]}}